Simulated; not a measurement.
{"formula": "Pb2NpS4", "space_group": "Pbam", "property": "effective masses", "method": {"name": "r²SCAN+rVV10 without spin–orbit coupling or phonons, as the bare bands' conductivity masses, averaged over each edge's carriers at 300 K", "program": "The DFT code and BoltzTraP2 26.3.1", "known_error": "We have no test on magnets or on bands as narrow as its electrons', whose masses depend strongly on the functional, and whose real carriers often hop as small polarons."}, "notes": ["A carrier's mass is the harmonic mean over directions.", "The distance to the next band is the least at one k-point, among the states within 0.1 eV of the edge.", "A density-of-states mass is that of one band with both spins which would hold as many carriers.", "The moments are held in their order, which a real crystal may have lost at 300 K. Another order, even of nearly the same energy, can halve or double a heavy mass.", "In reality an actinide's 5f bands are much changed by spin–orbit coupling and by correlation, which are left out, so the figures for any edge that is made of them are only a rough guide.", "Coordinates of k are in the reciprocal axes of the conventional cell.", "The remaining notes are on the crystal's structure and ground state.", "A partly filled 5f shell has several states in r²SCAN, and a calculation can end in one that is up to 0.1 eV per atom above the lowest, with another gap and another ranking of the magnetic orders.", "The ground state's moments on neptunium are the spins alone, without the orbital moments that spin–orbit coupling brings. The real moments on neptunium, and their order, may be quite different, or they may vanish.", "r²SCAN puts the filled 5f levels of neptunium too high and the empty ones too low, so the real gap may be much wider than r²SCAN's.", "r²SCAN+rVV10 can choose the wrong magnetic order, or give one to a crystal that really has none."], "caution": "Some of these results are doubtful; see the notes after them.", "values": {"electron_mass_mₑ": 4.9, "electron_masses_by_direction_mₑ": {"along c": 3.4, "along b": 4.8, "along a": 9.1}, "electron_density_of_states_mass_mₑ": 5.1, "effective_density_of_conduction_states_at_300_K_per_cm3": 2.9e+20, "conduction_bottom_at": "near k = (0, 0, 0.37)", "distance_to_the_next_conduction_band_of_its_spin_eV": 0.0, "distance_to_the_conduction_bottom_of_the_other_spin_eV": 0.65, "hole_mass_mₑ": 0.51, "hole_masses_by_direction_mₑ": {"along a": 0.37, "along c": 0.49, "along b": 0.9}, "hole_density_of_states_mass_mₑ": 0.54, "effective_density_of_valence_states_at_300_K_per_cm3": 9.9e+18, "valence_top_at": "Γ", "distance_to_the_next_valence_band_of_its_spin_eV": 0.23, "distance_to_the_valence_top_of_the_other_spin_eV": 0.36}, "structure": {"cell": {"a": 7.318, "b": 12.31, "c": 4.099}, "sites": [["Pb", "4g", 0.1074, 0.3272, 0], ["Np", "2b", 0, 0, 0.5], ["S", "4g", 0.2357, 0.0425, 0], ["S", "4h", 0.1274, 0.7969, 0.5]], "relaxed_in": "r²SCAN+rVV10", "starting_structure": "a calculated one from the Alexandria database"}, "ground_state": {"method": "r²SCAN+rVV10", "program": "dft", "energy_above_hull_meV_per_atom": 17, "magnetic_order": "ferromagnetic", "kind_of_order_is_decided_in_this_method": false}, "notes_on_the_results": {"notes": ["HSE06 puts the conduction bottom at zone-boundary point k = (0, 0, 0.5), so the electrons' masses may differ from these.", "HSE06 puts the valence top at zone-boundary point k = (0, 0, 0.5), so the holes' masses may differ from these.", "The gap of these bands, 0.71 eV, is well under HSE06's, 1.46, so their edges may be other states than the real ones, or have other shapes.", "The remaining notes are on the crystal's structure and ground state.", "The magnetic order is undecided, since the lowest states are too close to rank with confidence.", "The gap depends on the order: in r²SCAN+rVV10 and on the same k-points, another state, with opposed spins and no net moment, has a gap that is 0.11 eV wider."]}, "run_times": {"this_property": ["r²SCAN+rVV10 single point with band energies, 7 runs (14 atoms, 112 k-points, spin-polarised): from 73 s (bands at 1 k-point) to 2.4 min (bands at 320 k-points) on 16 vCPUs (Intel Xeon), summing to 13 min.", "BoltzTraP2, band interpolation and Boltzmann transport (14 atoms, 9 bands, 604 irreducible k-points): 13 s on 4 vCPUs (AMD EPYC).", "Together these used 3.5 vCPU-hours."]}}